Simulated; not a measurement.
{"material": "amorphous SiO₂/largely crystalline HfO₂ with an oxide layer of 75% Y and 25% Nb", "family": "dipole layers between amorphous silica and largely crystalline hafnia", "design": {"dopant": "Nb", "codopant": "Y", "share": 75}, "added_cations_1e14_per_cm2": {"Nb": 1.81, "Y": 5.44}, "method": "Learned potentials made this structure. NEP89 quenched the two films, and PET-MAD relaxed them, and then, with every mass set to 25 u, melted the middle of the stack at 5000 K, held it at 3200 K for 4.5 ps, cooled it to 1400 K in 9 ps and then to 100 K, and relaxed it. r²SCAN at 500 eV (PAW, Γ point, dipole correction) then relaxed it for up to 12 steps, towards 0.12 eV/Å. Atoms tagged 0 stayed where the potentials put them, and those tagged 2 moved as one body. The undoped stacks' and crystalline oxides' values were calculated beforehand in the DFT code, with the same PAW files. A threshold shift is the vacuum step of a blank, which is the same stack with a layer of HfO₂, less this stack's.", "check_against_measurements": "This method missed its check: for six elements, differences between mean shifts were 0.32 V off, where 0.25 was allowed and predicting no change gives 0.44. That supports a large change's direction, and not its size. The other quantities are unchecked. No measured shift was compared for Nb. Measured with Y alone, in other stacks: −0.14 V for 0.1 nm of its oxide, and −0.22 V for 0.7 nm (Zheng et al., IEEE Transactions on Electron Devices, 2022).", "limits": "There is no silicon channel, gate metal or fixed charge, and the layer was put at the interface by hand. The potentials have no explicit long-range electrostatics. PET-MAD's energies favour large dipoles more than r²SCAN's do, so it probably exaggerates differences between layers. The slab's free faces can set its gap. The melt's height is fixed by an assumed volume for each oxide, which the added thickness mostly repeats.", "note": "This is one small glass. Its step scatters from glass to glass by 0.6 to 1.2 V, depending on the layer, so only the mean of many is a prediction. A state's shares are as the DFT code divides it among the atoms, and another division would give other shares.", "zero_of_the_shifts": "The blank only adds HfO₂ to HfO₂, which should shift nothing, yet its vacuum step lies 0.26 ± 0.05 V from that of the stack with no layer, for an unknown cause. So the zero of these shifts is unsure by about that much, and those from the blank were mostly more negative than the measured ones.", "threshold_shift_of_all_cells_V": {"mean": -0.374, "standard_error": 0.071, "cells": 128, "mean_from_the_stack_with_no_layer": -0.109}, "r2SCAN": {"vacuum_step_hafnia_less_silica_eV": -0.483, "slab_gap_eV": 3.806, "highest_filled_state_shares": {"Si": 0.01, "O": 0.96, "Hf": 0.01, "Nb": 0.02, "Y": 0.01}, "lowest_empty_state_shares": {"Si": 0.01, "O": 0.33, "Hf": 0.09, "Nb": 0.56, "Y": 0.01}, "threshold_shift_V": -0.765, "largest_force_left_eV_per_angstrom": 0.1, "dopants": {"Nb": {"effective_coordination_number": 4.26, "oxygen_bond_angstrom": 1.908, "share_of_its_oxygens_on_Si": 0.4, "share_of_its_oxygens_on_Hf": 0.3}, "Y": {"effective_coordination_number": 5.18, "oxygen_bond_angstrom": 2.264, "share_of_its_oxygens_on_Si": 0.57, "share_of_its_oxygens_on_Hf": 0.3}}, "Si_O_Si_bridges": 40, "oxygens_on_one_Si": 16, "O_O_bonds": 0}, "structure_from_the_learned_potentials": {"cell_angstrom": [10.5, 10.5, 29.0], "elements": "Si O O O O O O Si O Si O O Si O Si Si O O O O O O O Si O Si Si Si O Si O O Si O Si O O O Si Si O O O O O O Si Si O O O O O O Si Si O O O O O Si Si O O O O Si O Si O Si Hf O O Hf O O Hf Hf Hf O O Hf O O Hf O O O O O O Hf Hf O O Hf O O O O O O O O Hf O O Hf O O Hf Hf O O Hf O O O O O O Hf O Hf O O O Hf O O O Hf Hf Hf Hf O O O O O Hf Hf Nb Y Nb O Y O O O Y Y O Y Y O O O O O O O O O", "tags": "1110101010101110100110010101011000111110100101100001110011010011010000012111122211122211212122121112111211122212212212112221211112122121212122221111111111111111111111", "positions_angstrom": [[3.625, 5.267, 14.638], [1.654, 1.355, 11.699], [0.066, 4.161, 15.644], [4.388, 4.452, 5.912], [3.152, 8.272, 11.579], [7.135, 4.186, 5.845], [8.096, 1.37, 13.194], [8.097, 5.47, 6.221], [4.925, 0.77, 16.586], [2.338, 1.19, 5.657], [6.098, 1.203, 9.66], [5.652, 2.505, 7.29], [5.482, 6.296, 8.845], [6.881, 6.282, 9.682], [7.385, 6.728, 11.311], [0.326, 8.301, 8.282], [8.488, 7.904, 11.825], [5.387, 7.601, 7.89], [7.51, 8.94, 6.824], [4.506, 9.706, 10.089], [1.504, 6.356, 11.127], [2.685, 3.723, 7.625], [7.8, 0.941, 7.414], [6.454, 1.271, 16.747], [9.202, 10.196, 5.268], [4.512, 0.824, 10.257], [0.176, 9.542, 5.6], [8.118, 2.272, 14.522], [9.549, 5.746, 5.52], [0.857, 2.581, 10.999], [0.476, 8.764, 11.604], [5.148, 8.707, 5.628], [6.307, 1.23, 8.062], [0.181, 9.492, 7.214], [1.72, 7.932, 10.891], [10.4, 5.807, 13.146], [9.564, 8.395, 9.334], [1.565, 3.884, 11.756], [8.132, 5.016, 9.386], [5.132, 10.328, 5.885], [4.607, 4.087, 13.981], [1.743, 5.409, 5.685], [5.978, 4.854, 8.126], [9.865, 2.481, 11.512], [0.517, 6.892, 7.492], [3.492, 1.68, 9.283], [1.23, 5.407, 12.42], [0.481, 6.482, 5.918], [0.49, 7.967, 5.132], [2.345, 2.781, 5.199], [3.814, 0.568, 5.339], [4.312, 6.752, 9.867], [1.62, 8.35, 9.302], [6.694, 2.324, 18.084], [2.765, 4.144, 6.054], [6.256, 7.944, 6.56], [7.781, 3.492, 9.658], [6.046, 7.927, 11.35], [8.501, 5.274, 7.796], [4.567, 1.436, 11.729], [6.557, 0.323, 5.222], [7.849, 10.387, 6.153], [4.575, 8.189, 10.76], [9.058, 10.404, 11.098], [1.267, 0.123, 5.027], [1.049, 2.65, 9.381], [5.297, 0.058, 7.51], [2.272, 2.344, 8.37], [1.971, 1.234, 7.24], [5.749, 4.013, 6.736], [7.004, 6.656, 5.941], [9.454, 8.864, 10.908], [10.003, 2.184, 23.537], [4.786, 4.005, 19.929], [7.44, 5.618, 18.398], [0.612, 5.672, 19.87], [4.56, 6.548, 14.785], [3.605, 3.933, 23.964], [2.162, 7.432, 22.442], [4.753, 5.681, 23.53], [5.953, 5.752, 19.814], [4.631, 0.041, 19.472], [1.374, 0.547, 20.164], [10.001, 5.683, 23.546], [6.003, 5.682, 21.945], [6.045, 0.431, 23.912], [0.732, 2.389, 19.561], [9.732, 2.23, 18.162], [8.853, 7.435, 23.973], [6.235, 4.947, 16.046], [8.856, 0.44, 23.972], [9.594, 9.361, 18.674], [8.854, 3.932, 23.968], [4.752, 9.179, 23.536], [0.66, 9.112, 19.848], [0.752, 9.177, 21.961], [7.491, 0.081, 16.826], [8.608, 7.424, 18.459], [1.53, 3.32, 17.805], [0.796, 3.935, 23.91], [7.314, 7.4, 20.375], [9.973, 5.502, 18.023], [2.054, 3.965, 20.2], [3.28, 9.18, 22.148], [2.068, 9.071, 18.462], [8.04, 3.842, 14.09], [3.44, 0.107, 17.739], [8.532, 2.185, 22.148], [0.796, 0.434, 23.911], [7.418, 7.434, 22.439], [6.802, 2.157, 15.439], [3.605, 7.432, 23.963], [10.004, 9.183, 23.548], [3.337, 7.49, 18.707], [8.531, 9.186, 22.161], [3.277, 5.682, 22.147], [8.445, 3.791, 18.677], [0.759, 2.182, 21.955], [4.764, 7.55, 20.079], [7.012, 0.474, 20.324], [0.751, 5.686, 21.959], [3.284, 2.181, 22.154], [6.046, 3.938, 23.911], [5.583, 2.009, 19.797], [3.605, 0.43, 23.967], [3.377, 4.107, 18.454], [9.949, 9.479, 14.402], [0.79, 6.928, 15.683], [1.966, 7.388, 20.362], [7.419, 0.435, 22.444], [8.878, 7.835, 16.535], [8.53, 5.685, 22.158], [6.045, 7.428, 23.907], [6.117, 9.176, 19.836], [7.416, 3.935, 22.439], [0.769, 2.273, 16.111], [4.752, 2.182, 23.543], [9.931, 3.937, 20.077], [6.006, 2.188, 21.96], [4.222, 8.628, 17.317], [0.795, 7.434, 23.92], [6.006, 9.178, 21.954], [2.167, 3.931, 22.438], [2.168, 0.431, 22.44], [0.955, 5.428, 16.59], [9.459, 9.986, 16.54], [6.552, 5.059, 14.258], [6.793, 8.325, 18.163], [7.88, 1.852, 11.074], [7.302, 6.766, 14.616], [8.825, 5.768, 10.63], [1.652, 1.916, 14.391], [5.918, 7.148, 16.438], [9.446, 7.363, 14.303], [9.484, 1.661, 15.273], [10.36, 0.591, 13.049], [3.146, 2.55, 12.962], [2.446, 5.349, 13.524], [7.242, 3.811, 20.264], [2.031, 5.883, 18.329], [6.78, 5.63, 12.325], [2.88, 4.787, 16.061], [9.99, 7.289, 19.992], [1.6, 0.692, 16.997], [4.612, 5.857, 18.16], [3.815, 2.146, 18.541]]}, "structure_after_r2SCAN": {"cell_angstrom": [10.5, 10.5, 29.0], "elements": "Si O O O O O O Si O Si O O Si O Si Si O O O O O O O Si O Si Si Si O Si O O Si O Si O O O Si Si O O O O O O Si Si O O O O O O Si Si O O O O O Si Si O O O O Si O Si O Si Hf O O Hf O O Hf Hf Hf O O Hf O O Hf O O O O O O Hf Hf O O Hf O O O O O O O O Hf O O Hf O O Hf Hf O O Hf O O O O O O Hf O Hf O O O Hf O O O Hf Hf Hf Hf O O O O O Hf Hf Nb Y Nb O Y O O O Y Y O Y Y O O O O O O O O O", "tags": "1110101010101110100110010101011000111110100101100001110011010011010000012111122211122211212122121112111211122212212212112221211112122121212122221111111111111111111111", "positions_angstrom": [[3.8, 5.264, 14.485], [1.707, 1.352, 11.636], [0.222, 4.144, 15.538], [4.388, 4.452, 5.912], [3.193, 8.29, 11.549], [7.135, 4.186, 5.845], [8.148, 1.291, 13.134], [8.097, 5.47, 6.221], [5.026, 0.758, 16.46], [2.338, 1.19, 5.657], [6.116, 1.214, 9.657], [5.652, 2.505, 7.29], [5.508, 6.296, 8.841], [6.925, 6.302, 9.646], [7.429, 6.76, 11.271], [0.326, 8.301, 8.282], [8.528, 7.926, 11.805], [5.387, 7.601, 7.89], [7.51, 8.94, 6.824], [4.537, 9.714, 10.057], [1.608, 6.346, 11.005], [2.685, 3.723, 7.625], [7.8, 0.941, 7.414], [6.559, 1.236, 16.613], [9.202, 10.196, 5.268], [4.53, 0.829, 10.239], [0.176, 9.542, 5.6], [8.203, 2.251, 14.416], [9.549, 5.746, 5.52], [0.898, 2.58, 10.967], [0.522, 8.717, 11.582], [5.148, 8.707, 5.628], [6.307, 1.23, 8.062], [0.181, 9.492, 7.214], [1.774, 7.935, 10.838], [10.564, 5.798, 13.067], [9.574, 8.381, 9.325], [1.654, 3.878, 11.66], [8.163, 5.033, 9.386], [5.132, 10.328, 5.885], [4.775, 4.061, 13.883], [1.743, 5.409, 5.685], [5.978, 4.854, 8.126], [9.921, 2.51, 11.526], [0.517, 6.892, 7.492], [3.506, 1.696, 9.277], [1.373, 5.401, 12.308], [0.481, 6.482, 5.918], [0.49, 7.967, 5.132], [2.345, 2.781, 5.199], [3.814, 0.568, 5.339], [4.351, 6.743, 9.877], [1.643, 8.391, 9.266], [6.837, 2.239, 17.961], [2.765, 4.144, 6.054], [6.256, 7.944, 6.56], [7.822, 3.508, 9.658], [6.098, 7.964, 11.301], [8.501, 5.274, 7.796], [4.602, 1.424, 11.712], [6.557, 0.323, 5.222], [7.849, 10.387, 6.153], [4.616, 8.2, 10.734], [9.159, 10.416, 11.045], [1.267, 0.123, 5.027], [1.025, 2.635, 9.344], [5.297, 0.058, 7.51], [2.272, 2.344, 8.37], [1.971, 1.234, 7.24], [5.749, 4.013, 6.736], [7.004, 6.656, 5.941], [9.508, 8.866, 10.892], [10.223, 2.111, 23.393], [4.999, 3.947, 19.788], [7.674, 5.531, 18.308], [0.834, 5.609, 19.734], [4.749, 6.532, 14.635], [3.825, 3.859, 23.819], [2.382, 7.358, 22.298], [4.973, 5.608, 23.386], [6.157, 5.697, 19.666], [4.828, -0.021, 19.353], [1.608, 0.475, 20.012], [10.221, 5.61, 23.401], [6.223, 5.609, 21.801], [6.265, 0.358, 23.767], [0.972, 2.321, 19.406], [9.948, 2.154, 18.0], [9.073, 7.361, 23.828], [6.465, 4.997, 15.942], [9.076, 0.367, 23.827], [9.783, 9.29, 18.569], [9.074, 3.858, 23.823], [4.972, 9.105, 23.391], [0.868, 9.039, 19.712], [0.972, 9.103, 21.816], [7.595, 0.038, 16.636], [8.829, 7.343, 18.351], [1.726, 3.306, 17.66], [1.016, 3.861, 23.766], [7.533, 7.342, 20.23], [10.189, 5.475, 17.911], [2.268, 3.905, 20.062], [3.5, 9.107, 22.004], [2.256, 8.994, 18.311], [8.156, 3.8, 13.918], [3.58, 0.072, 17.651], [8.752, 2.111, 22.004], [1.016, 0.36, 23.766], [7.638, 7.36, 22.294], [6.9, 2.189, 15.35], [3.825, 7.358, 23.818], [10.224, 9.109, 23.403], [3.56, 7.429, 18.564], [8.751, 9.112, 22.017], [3.497, 5.608, 22.002], [8.66, 3.724, 18.566], [0.979, 2.109, 21.81], [4.98, 7.488, 19.942], [7.227, 0.405, 20.177], [0.971, 5.613, 21.814], [3.504, 2.107, 22.009], [6.266, 3.865, 23.766], [5.772, 1.936, 19.688], [3.825, 0.356, 23.822], [3.586, 4.054, 18.333], [10.099, 9.485, 14.348], [0.988, 6.917, 15.58], [2.19, 7.321, 20.213], [7.639, 0.361, 22.299], [9.06, 7.792, 16.423], [8.75, 5.611, 22.013], [6.265, 7.355, 23.762], [6.32, 9.117, 19.692], [7.636, 3.861, 22.294], [0.867, 2.246, 16.047], [4.972, 2.108, 23.398], [10.154, 3.855, 19.928], [6.226, 2.115, 21.816], [4.439, 8.602, 17.204], [1.015, 7.36, 23.776], [6.226, 9.104, 21.809], [2.387, 3.858, 22.293], [2.388, 0.357, 22.295], [1.155, 5.401, 16.46], [9.592, 9.962, 16.462], [6.702, 5.06, 14.144], [7.013, 8.253, 18.033], [7.965, 1.832, 11.04], [7.477, 6.776, 14.444], [8.868, 5.806, 10.606], [1.738, 1.886, 14.315], [6.13, 7.22, 16.26], [9.623, 7.368, 14.223], [9.582, 1.673, 15.156], [10.46, 0.617, 13.026], [3.22, 2.563, 12.913], [2.651, 5.341, 13.338], [7.454, 3.706, 20.13], [2.248, 5.829, 18.186], [6.784, 5.628, 12.22], [3.056, 4.782, 15.892], [10.212, 7.221, 19.882], [1.729, 0.678, 16.932], [4.828, 5.803, 18.025], [3.952, 2.08, 18.466]]}, "run_times": ["melt and quench of 2 cells with the learned potential PET-MAD, 64 runs (166 atoms): 2,129 to 5,341 s each on 4 vCPUs (AMD EPYC, Intel Xeon).", "r²SCAN relaxation, 128 runs (166 atoms): 112 to 781 s each on 16 vCPUs (AMD EPYC, Intel Xeon).", "HSE06 single point, 4 runs (166 atoms): 390 to 720 s each on 16 vCPUs (AMD EPYC, Intel Xeon)."]}